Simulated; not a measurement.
{"material": "amorphous Si₅₀Hf₂₇Al₂₃ oxynitride with 50% N", "nominal_atomic_percent": {"Al": 9.17, "Hf": 10.77, "N": 30.06, "O": 30.06, "Si": 19.94}, "how_its_cells_were_made": "The learned potential PET-MAD-S 1.6 cooled 6 melts of about 102 atoms (starting temperature 3900 to 4500 K) at 86 to 98 K/ps, with its pressure corrected to DFT's, to 45% of their starting temperature, and then to 300 K in a few ps. VASP, in r²SCAN+rVV10 without spin, then relaxed each glass's atoms and volume at 0 K. Springs kept the hot anions from pairing. So fast a quench leaves more disorder than a real glass has, and the composition may really crystallise or unmix.", "cell": "Number 3 of 6. One cell's values scatter about the glass's.", "atoms_in_the_cell": {"Al": 9, "Hf": 11, "N": 31, "O": 31, "Si": 21}, "structure": {"method": "A learned potential's quench, last relaxed in r²SCAN+rVV10 by our DFT code.", "cubic_cell_side_angstrom": 10.811, "positions_angstrom": {"Al": [[7.74, 0.77, 8.46], [7.99, 8.73, 1.76], [6.76, 2.79, 10.72], [10.72, 2.47, 7.59], [0.46, 5.46, 9.41], [7.36, 2.67, 4.11], [0.83, 2.2, 10.08], [8.05, 8.35, 9.19], [0.54, 0.31, 4.46]], "Hf": [[4.37, 4.21, 5.4], [7.99, 5.92, 6.53], [5.64, 8.19, 6.15], [2.55, 9.24, 3.82], [7.87, 5.64, 0.63], [10.23, 7.83, 3.88], [3.12, 6.02, 8.15], [6.03, 6.15, 3.18], [2.48, 4.06, 0.85], [0.63, 5.78, 5.99], [4.68, 9.6, 9.01]], "N": [[4.17, 5.67, 3.97], [9.71, 7.18, 5.87], [1.68, 7.05, 3.98], [5.89, 3.7, 3.96], [3.85, 8.27, 5.05], [6.55, 2.24, 1.7], [2.75, 5.8, 6.16], [0.25, 7.6, 1.93], [7.19, 10.31, 1.38], [0.61, 1.13, 8.65], [8.41, 3.36, 5.43], [0.18, 3.84, 6.29], [7.86, 0.94, 3.78], [4.71, 7.55, 8.12], [7.06, 7.08, 10.07], [5.22, 2.7, 9.57], [6.88, 9.86, 9.21], [10.76, 3.67, 9.31], [7.87, 4.04, 10.16], [9.75, 8.78, 8.29], [1.0, 6.7, 8.04], [6.43, 9.83, 5.12], [4.91, 0.2, 10.61], [10.38, 3.01, 3.44], [2.37, 0.39, 4.17], [1.13, 4.92, 2.1], [8.8, 2.41, 8.03], [6.16, 4.94, 1.52], [7.55, 7.79, 7.29], [6.87, 1.23, 6.9], [6.46, 4.12, 7.2]], "O": [[3.9, 4.12, 7.59], [2.67, 2.34, 10.38], [2.2, 5.18, 9.92], [9.08, 8.58, 0.31], [4.43, 7.91, 10.54], [10.8, 0.43, 2.83], [0.71, 2.41, 1.04], [2.94, 2.99, 4.95], [5.27, 7.71, 2.22], [2.37, 1.02, 6.66], [0.55, 9.34, 4.58], [9.05, 5.17, 8.04], [8.67, 9.18, 3.42], [3.07, 9.08, 1.88], [7.83, 7.06, 2.31], [9.06, 1.58, 1.39], [4.95, 10.08, 7.11], [9.19, 4.73, 1.82], [3.99, 3.38, 1.83], [10.27, 5.62, 4.08], [4.96, 5.36, 9.43], [6.55, 6.57, 5.18], [7.45, 1.24, 10.14], [3.27, 0.39, 8.9], [2.94, 6.55, 1.42], [10.14, 6.31, 10.49], [4.71, 1.28, 5.4], [10.52, 1.4, 5.62], [1.67, 9.44, 7.9], [8.96, 9.87, 5.84], [0.82, 8.42, 10.17]], "Si": [[7.66, 0.99, 2.07], [9.06, 8.5, 6.77], [10.46, 1.83, 2.18], [7.97, 10.23, 4.54], [7.57, 2.82, 6.85], [5.51, 6.91, 9.56], [9.05, 3.84, 9.03], [6.58, 10.74, 10.69], [5.56, 3.51, 2.27], [1.54, 6.54, 2.33], [1.86, 0.27, 7.99], [5.28, 3.98, 8.47], [10.1, 2.94, 5.13], [10.5, 7.77, 0.35], [3.07, 1.41, 5.24], [10.42, 4.6, 2.8], [0.57, 8.35, 8.54], [5.77, 0.27, 6.08], [3.18, 6.72, 4.79], [3.95, 7.87, 1.34], [4.05, 1.52, 9.95]]}}, "density": {"method": "The volume that VASP's r²SCAN+rVV10 gave after the learned potential's quench.", "known_error": "It was 4% from the measured density (root mean square) in 45 oxide glasses and dense films.", "g_per_cm3": 4.9}, "thermal_conductivity": {"method": "Calculated by the harmonic theory of Allen and Feldman, in r²SCAN+rVV10 without spin, by our plane-wave PAW DFT code. That relaxed the cell's atoms again at its volume, to 0.003 eV/Å, and found its force constants by perturbation theory, at 500 eV and Γ. They were interpolated to 4×4×4 wavevectors, with the long-ranged forces of the Born charges. A mode's diffusivity sums its couplings to the others by the heat flux, and we gave that sum's delta function a Gaussian's standard deviation of 1.5 meV, which is four spacings of the lower half of the modes. The modes have Bose–Einstein statistics, and the structure is frozen at every temperature. Anharmonicity, the long free paths of sound waves, any electrons' heat and a film's interfaces are left out.", "known_error": "It usually reads low, and it failed its check on films. For about 55 bulk oxide glasses at room temperature, it gave a median 0.8 of the measured value, and 0.65 to 1.1 for eight in ten. About a quarter of those were measured as diffusivities, which we multiplied by our own heat capacities. For 19 oxide and nitride films the median was 0.8 too, but that range was 0.5 to 1.6, and it predicted the changes between one laboratory's films no better than assuming none. In–Zn and In–Ga–Zn oxides read 0.45 to 0.75, and no oxide of Hf or Zr could be checked. Other temperatures are nearly unchecked, and the cold values can be much lower still, as Si₃N₄'s was at 100 K.", "at_300_k_w_per_m_k": 0.806, "along_x_y_and_z_at_300_k_w_per_m_k": [0.805, 0.752, 0.862], "by_temperature_w_per_m_k": {"100 K": 0.338, "150 K": 0.502, "200 K": 0.631, "250 K": 0.73, "300 K": 0.806, "400 K": 0.91, "500 K": 0.974, "600 K": 1.01}}, "dielectric_response": {"method": "Perturbation theory in r²SCAN+rVV10 by our DFT code, on a shifted 2×2×2 mesh, with the ions' part from the harmonic modes at Γ. One soft mode can dominate that part in a cell.", "known_error": "These weren't themselves checked against measurements. In 356 oxide cells both constants were a median 2% above those of a method in VASP, whose static constant erred by about 25% against measured oxides. That one was 1.6 to 1.8 times too high for five of nine films with much La or Zr, and only 0.4 to 0.6 of the four highest measured constants, those of Nb₂O₅, SrTa₂O₆, LaLuO₃ and a bismuth borate.", "electronic_dielectric_constant": 3.87, "static_dielectric_constant": 11.4, "mean_born_charges_e": {"Al": 2.83, "Hf": 4.46, "N": -2.52, "O": -2.11, "Si": 3.29}}, "run_times": ["r²SCAN+rVV10 relaxation, perturbation theory with a field and Allen–Feldman sums in our DFT code (103 atoms): 651 s on 16 vCPUs (AMD EPYC)."]}